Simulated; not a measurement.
{"formula": "AgZn3GaS5", "space_group": "P1", "property": "electronic permittivity and Born charges", "method": {"name": "HSE06 perturbation theory, with the ions held, on the structure from r²SCAN", "program": "dft", "known_error": "In our tests of HSE06 on 19 crystals without moments, the electronic permittivity was typically 2% from the measured one, and at worst 35% too low."}, "notes": ["The indices and the reflectance, at normal incidence, hold well below the gap and above the vibrations, and the polarisability is by Clausius and Mossotti's relation. A single permittivity is a mean over directions, and the single index and the reflectance follow from the mean electronic permittivity. The principal indices are listed lowest first, and the birefringence is their spread.", "Tensors have x along a and y in the plane of a and b, and a Born tensor is that of the atom at its site's listed position, with a row for each direction of the field. An element's sites are numbered in the structure's order.", "The structure's stability wasn't tested in HSE06.", "The remaining notes are on the crystal's structure and ground state.", "r²SCAN puts Cu's and Ag's filled d levels too high, so such a compound's gap is typically 0.6 to 1.1 eV too narrow, and can close."], "caution": "Some of these results are doubtful; see the notes after them.", "structure": {"cell": {"a": 6.339, "b": 6.667, "c": 10.193, "alpha": 70.97, "beta": 90, "gamma": 89.96}, "sites": [["Ag", "1a", 0, 0, 0], ["Ag", "1a", 0.4981, 0.1329, 0.4015], ["Zn", "1a", 0.0056, 0.7866, 0.407], ["Zn", "1a", 0.0064, 0.4077, 0.1982], ["Zn", "1a", 0.497, 0.3434, 0.9973], ["Zn", "1a", 0.5087, 0.9243, 0.8072], ["Zn", "1a", 0.512, 0.5241, 0.6027], ["Zn", "1a", 1.0029, 0.596, 0.8029], ["Ga", "1a", 0.0052, 0.1915, 0.6002], ["Ga", "1a", 0.5057, 0.7268, 0.2027], ["S", "1a", 0.1007, 0.1283, 0.4016], ["S", "1a", 0.1356, 0.5154, 0.6051], ["S", "1a", 0.1349, 0.3567, 1.0011], ["S", "1a", 0.1393, 0.9303, 0.784], ["S", "1a", 0.1457, 0.7206, 0.2161], ["S", "1a", 0.6025, 0.9985, 0.0085], ["S", "1a", 0.6338, 0.6, 0.7976], ["S", "1a", 0.6369, 0.7737, 0.4], ["S", "1a", 0.6377, 0.4181, 0.1877], ["S", "1a", 0.6456, 0.1926, 0.6179]], "relaxed_in": "r²SCAN", "starting_structure": "a calculated one from the Materials Project"}, "values": {"electronic_permittivity": 5.35, "refractive_index": 2.31, "principal_refractive_indices": [2.302, 2.306, 2.329], "birefringence": 0.027, "reflectance_below_the_gap": 0.157, "electronic_polarisability_Å3_per_formula_unit": 28.8, "electronic_permittivity_tensor": [[5.42, 0, 0], [0, 5.3, -0.01], [0, -0.01, 5.31]], "born_charges_e": [{"site": "Ag1", "mean": 0.96, "tensor": [[1.01, 0.03, 0], [0.03, 0.96, 0.01], [-0.01, 0.02, 0.92]]}, {"site": "Ag2", "mean": 0.96, "tensor": [[1.01, 0.01, 0.01], [0, 0.95, -0.04], [-0.02, -0.02, 0.91]]}, {"site": "Zn1", "mean": 2.05, "tensor": [[2.1, -0.06, -0.09], [-0.01, 2.16, -0.09], [0.09, 0.06, 1.88]]}, {"site": "Zn2", "mean": 2.03, "tensor": [[2.11, 0.11, 0.01], [-0.05, 1.87, -0.03], [0.01, -0.07, 2.12]]}, {"site": "Zn3", "mean": 2.04, "tensor": [[2.06, 0.02, -0.03], [0.02, 2.13, 0.07], [0.02, -0.08, 1.93]]}, {"site": "Zn4", "mean": 2.05, "tensor": [[2.12, 0.07, -0.05], [-0.02, 1.97, 0.04], [0.1, 0.12, 2.06]]}, {"site": "Zn5", "mean": 2.05, "tensor": [[2.12, -0.12, 0.01], [0.05, 1.93, 0.04], [-0.01, -0.03, 2.1]]}, {"site": "Zn6", "mean": 2.03, "tensor": [[2.06, 0.01, 0.05], [0.02, 2.02, 0.07], [-0.02, -0.08, 2.01]]}, {"site": "Ga1", "mean": 2.67, "tensor": [[2.75, -0.07, -0.04], [-0.04, 2.62, 0.01], [-0.02, 0.03, 2.63]]}, {"site": "Ga2", "mean": 2.67, "tensor": [[2.75, -0.03, 0], [-0.04, 2.54, -0.06], [-0.03, -0.05, 2.72]]}, {"site": "S1", "mean": -1.92, "tensor": [[-1.44, 0.02, 0.1], [0.04, -2.1, -0.02], [0.06, -0.17, -2.23]]}, {"site": "S2", "mean": -2.07, "tensor": [[-2.1, -0.11, 0], [-0.12, -2.27, -0.04], [-0.02, 0.03, -1.85]]}, {"site": "S3", "mean": -1.91, "tensor": [[-2.06, 0.15, 0.01], [0.17, -1.57, -0.06], [-0.01, 0.02, -2.11]]}, {"site": "S4", "mean": -1.93, "tensor": [[-2.08, -0.01, -0.33], [-0.02, -1.93, 0.34], [-0.32, 0.4, -1.79]]}, {"site": "S5", "mean": -1.92, "tensor": [[-2.39, -0.11, 0.27], [-0.12, -1.76, -0.18], [0.23, -0.23, -1.62]]}, {"site": "S6", "mean": -1.93, "tensor": [[-1.44, -0.03, 0.09], [-0.03, -2.14, 0.23], [0.03, 0.17, -2.22]]}, {"site": "S7", "mean": -2.01, "tensor": [[-2.08, 0.01, 0.07], [-0.02, -1.96, -0.13], [0.04, 0.01, -1.99]]}, {"site": "S8", "mean": -1.94, "tensor": [[-2.08, -0.19, -0.19], [-0.24, -1.5, -0.11], [-0.17, -0.11, -2.26]]}, {"site": "S9", "mean": -1.92, "tensor": [[-2.06, 0.18, -0.18], [0.25, -2.11, -0.28], [-0.16, -0.23, -1.6]]}, {"site": "S10", "mean": -1.93, "tensor": [[-2.36, 0.14, 0.28], [0.14, -1.82, 0.23], [0.21, 0.22, -1.61]]}]}, "ground_state": {"method": "r²SCAN", "program": "dft", "energy_above_hull_meV_per_atom": 13, "magnetic_order": "none"}, "notes_on_the_results": {"notes": ["Those differ slightly, which adds to the error of any difference between the runs, and can by itself fail a check.", "The field's k-mesh was a little too coarse. So HSE06's response is corrected by two thirds of the change that r²SCAN shows from that mesh to a converged one, since HSE06's electronic permittivity changed by about that share in our tests. Uncorrected, the mean electronic permittivity is 5.22."]}, "run_times": {"this_property": ["HSE06 single point (20 atoms, 12 k-points): 31 s on 16 vCPUs (AMD EPYC).", "HSE06 DFPT permittivity and Born charges with their ground state (20 atoms, 12 k-points): 20 min on 16 vCPUs (AMD EPYC).", "r²SCAN DFPT permittivity and Born charges with their ground state (20 atoms, 12 k-points): 85 s on 16 vCPUs (AMD EPYC).", "r²SCAN DFPT permittivity and Born charges with their ground state (20 atoms, 36 k-points, further k-points of its own for the field's response): 2.6 min on 16 vCPUs (AMD EPYC).", "Together these used 6.6 vCPU-hours."]}}